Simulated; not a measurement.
{"formula": "FeNi3Zn", "space_group": "C2/m", "property": "electric field gradients and quadrupole couplings", "method": {"name": "r²SCAN", "program": "our DFT code", "known_error": "In our tests on 74 crystals, none a known magnet or with a U, 83 quadrupole couplings lay typically 10% from the measured ones, but small ones can be far off, and in four salts with nearly degenerate d orbitals Fe's Mössbauer splittings were mostly 1.6 to 3 times too large."}, "notes": ["The gradients are for atoms at rest. Vzz is the tensor's principal value of largest size. A coupling is the size of eQVzz/h, for the isotope's tabulated quadrupole moment Q (Stone, IAEA, INDC(NDS)-0833, 2021). A site's number counts its element's sites in the structure's order.", "The gradients are those of the magnetic state, whose order, uneven filling of the orbitals or slight distortion can give a site a gradient or an asymmetry that the structure's symmetry forbids. Where it makes a site's atoms differ, the largest is given. An NQR line leaves out the hyperfine field of that order, which would split it.", "The remaining notes are on the crystal's structure and ground state.", "r²SCAN puts the magnetic metals Cr, Fe and Co too low in energy beside many of their compounds, so one that has been made can seem unstable, most of all where that element is among its competing phases.", "r²SCAN can give a metal moments that are too large, or that the real one lacks, and can choose the wrong order."], "caution": "Some of these results are doubtful; see the notes after them.", "values": {"sites": {"Fe": {"Vzz_1e21_V_per_m2": -2.59, "asymmetry": 0.7}, "Ni1": {"Vzz_1e21_V_per_m2": -1.5, "asymmetry": 0.84, "isotope": "61Ni", "quadrupole_coupling_size_MHz": 5.88, "highest_NQR_line_MHz": 3.27}, "Ni2": {"Vzz_1e21_V_per_m2": -0.99, "asymmetry": 0.41, "isotope": "61Ni", "quadrupole_coupling_size_MHz": 3.87, "highest_NQR_line_MHz": 1.99}, "Ni3": {"Vzz_1e21_V_per_m2": 0.64, "asymmetry": 0.92, "isotope": "61Ni", "quadrupole_coupling_size_MHz": 2.51, "highest_NQR_line_MHz": 1.42}, "Zn": {"Vzz_1e21_V_per_m2": -1.37, "asymmetry": 0.31, "Vzz_axis": "at 50° to its shortest bond (to Ni)", "isotope": "67Zn", "quadrupole_coupling_size_MHz": 4.04, "highest_NQR_line_MHz": 1.19}}}, "structure": {"cell": {"a": 12.582, "b": 3.612, "c": 4.994, "beta": 98.17}, "sites": [["Fe", "4i", 0.099, 0, 0.038], ["Ni", "4i", 0.0975, 0, 0.5442], ["Ni", "4i", 0.3016, 0, 0.1493], ["Ni", "4i", 0.4996, 0, 0.254], ["Zn", "4i", 0.2999, 0, 0.6514]], "relaxed_in": "r²SCAN", "starting_structure": "a calculated one from the Alexandria database"}, "ground_state": {"method": "r²SCAN", "program": "our DFT code", "energy_above_hull_meV_per_atom": 65, "magnetic_order": "ferromagnetic"}, "notes_on_the_results": {"notes": ["The gradient at Ni1, Ni2 and Ni3 is less sure than the known error says. In our repeats of gradients over 0.3 × 10²¹ V/m² that passed our other checks, our DFT code's and VASP's sizes differed by over a quarter at 17 of 48 sites of Ni and 12 of 44 of Ir, against 4% of all others.", "At Fe, Ni1, Ni2 and Ni3, a coarser mesh of k-points may change the gradient by up to a quarter, or by 0.04 × 10²¹ V/m² where it is small.", "Where the asymmetry is near 1, Vzz's sign and axis say little."]}, "run_times": {"this_property": ["Our DFT code, r²SCAN single point with electric field gradients, 2 runs (10 atoms, spin-polarised): 4.0 min (1,728 k-points) and 6.8 min (3,600 k-points) on 16 vCPUs (Intel Xeon)."]}}